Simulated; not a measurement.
{"material": "PdSb on ZnO(000-1)", "family": "contacts to zinc oxide and gallium oxide", "design": {"semiconductor": "ZnO", "face": "(000-1)", "contact": "PdSb"}, "name": "PdSb on ZnO(000-1)", "semiconductor": "ZnO", "semiconductor_face": "(000-1)", "contact": "PdSb", "contact_structure": "relaxed from COD 1538673", "contact_space_group": "P6_3/mmc", "spin": "none, so any magnetic order is left out", "terminating_element": null, "segregated_element": null, "method": "Periodic cells of alternating semiconductor and contact, each with two interfaces and its own orientation of the contact, which takes the strain. The learned potential PET-MAD chose each cell's endings and arrangement. Our DFT code then relaxed all but the semiconductor's middle in r²SCAN (PAW, 480 eV). A barrier joins r²SCAN's Fermi level to the bulk's HSE06 band edges through the electrostatic potential in that middle, with spin–orbit coupling in the valence edge. It is the named face's, and the interface energy is the mean of that face's and the opposite one's. The interface energy is against the bulk semiconductor and the strained contact, whose strain energy is the learned potential's, at the chemical potentials given, which are in the middle of any range that is left free, and against the pure element for any added atoms. That with no reservoir has each cell at the potentials that favour it least, of those that the two crystals allow. A relaxation has settled once its forces are under 0.12 eV/Å and the next step promises under 0.03 eV, or once they are under 0.35 eV/Å and two steps have gained under 0.03 eV.", "check_against_measurements": {"summary": "This method failed its comparison with measurements on such contacts. Against published electron barriers of 28 contacts on ZnO and β-Ga₂O₃, it was 0.57 eV off (root mean square), and 0.28 eV too low on average. The difference between two contacts was 0.75 eV off, which is worse than the 0.25 eV of predicting none, as it makes barriers vary with the metal far more than measured ones do. Compounds and interface energies are unchecked. That comparison came before the search was made to favour stoichiometric faces, and a rerun of most of its cases was still worse than predicting none. The calculated gaps of ZnO and β-Ga₂O₃ are only 2.50 and 4.19 eV, against a measured 3.35 (as quoted in Allen's thesis, University of Canterbury, 2008) and 4.88 (as quoted by Mock et al., Physical Review B 96, 245205, 2017), so hole barriers are probably too low. So these values are this method's, and aren't known to be a real contact's.", "properties": {}}, "notes": ["on this polar face the barrier is rough, as the potential's slope in the semiconductor's middle is followed in a straight line to the face", "every interface is clean and at 0 K; the search lets the outer 3 to 4 Å of each crystal mix, which for a reactive metal can take up most or all of the contact, as that may be only 11 Å thick", "the search is short and can miss the lowest arrangement, and the barriers have no image lowering or band bending", "the k-mesh is shifted to leave out the zone's centre, so states at a band's very edge aren't sampled; a negative barrier means that the Fermi level lies in the band, and its size is rough", "VASP supplied the band edges' small steps from the k-mesh to the true extrema, and the spin–orbit shift", "in choosing the cells, any more or less O than a stoichiometric face has was priced at whichever end of the semiconductor's range of chemical potentials favours it least", "the search could add or remove outer atoms, so the element that meets the contact needn't be the one that usually ends this face"], "caution": "Some of these results are doubtful; see the notes after them.", "electron_barrier_eV": 0.38, "hole_barrier_eV": 2.12, "hse06_band_gap_eV": 2.5, "interface_energy_J_per_m2": 1.14, "interface_energy_with_no_reservoir_J_per_m2": 1.29, "values_are": "means over the cells", "cells_without_a_result": 0, "barrier_standard_error_eV": 0.19, "barrier_standard_error_is": "from the 0.27 eV by which such a contact's cells usually scatter", "chemical_potentials_against_the_elements_eV": {"Zn": -1.64, "O": -1.64, "Pd": -0.44, "Sb": -0.44}, "cells": [{"contact_face": "(0001)", "contact_strains_percent": [4.3, 4.3], "area_angstrom2": 63.6, "formula": "O63Pd28Sb28Zn63", "electron_barrier_eV": 0.22, "hole_barrier_eV": 2.28, "interface_energy_J_per_m2": 1.14, "rough_electron_barrier_at_the_opposite_face_eV": -0.03, "k_mesh": [4, 4, 1], "largest_force_eV_per_angstrom": 0.077, "relaxation_settled": true, "thickest_mixed_layer_angstrom": 0.0, "contact_atoms": 56, "contact_atoms_over_3.6_angstrom_from_the_semiconductors": 43, "structure_from_the_learned_potential": {"lattice_angstrom": [[6.478, 5.61, 0.0], [-8.097, 2.805, 0.0], [-0.347, 2.546, 42.578]], "species": ["Sb", "Sb", "Sb", "Sb", "Pd", "Pd", "Pd", "Pd", "Pd", "Pd", "Sb", "Sb", "Sb", "Sb", "Zn", "Zn", "Zn", "Zn", "Zn", "Zn", "O", "Zn", "O", "O", "O", "O", "O", "O", "Zn", "Zn", "Zn", "Zn", "Zn", "Zn", "Zn", "O", "O", "O", "O", "O", "O", "O", "Zn", "Zn", "Zn", "Zn", "Zn", "Zn", "Zn", "O", "O", "O", "O", "O", "O", "O", "Zn", "Zn", "Zn", "Zn", "Zn", "Zn", "Zn", "O", "O", "O", "O", "O", "O", "O", "Zn", "Zn", "Zn", "Zn", "Zn", "Zn", "Zn", "O", "O", "O", "O", "O", "O", "O", "Zn", "Zn", "Zn", "Zn", "Zn", "Zn", "Zn", "O", "O", "O", "O", "O", "O", "O", "Zn", "Zn", "Zn", "Zn", "Zn", "Zn", "Zn", "O", "O", "O", "O", "O", "O", "O", "Zn", "Zn", "Zn", "Zn", "Zn", "Zn", "Zn", "O", "O", "O", "O", "O", "O", "O", "Zn", "Zn", "Zn", "Zn", "Zn", "Zn", "Zn", "O", "O", "O", "O", "O", "O", "O", "Sb", "Sb", "Pd", "Sb", "Sb", "Pd", "Pd", "Pd", "Pd", "Pd", "Sb", "Sb", "Sb", "Sb", "Pd", "Pd", "Pd", "Pd", "Sb", "Sb", "Sb", "Sb", "Pd", "Pd", "Pd", "Pd", "Sb", "Sb", "Sb", "Sb", "Pd", "Pd", "Pd", "Pd", "Sb", "Sb", "Sb", "Sb", "Pd", "Pd", "Pd", "Pd"], "cartesian_positions_angstrom": [[-2.636, 5.077, -16.143], [-5.857, 2.304, -16.113], [-1.794, 0.888, -16.128], [1.402, 3.757, -16.0], [0.541, 1.447, -14.741], [3.79, 4.311, -14.734], [-3.249, 2.601, -14.7], [-0.055, 5.483, -14.386], [-2.766, 5.146, -13.454], [-5.764, 2.46, -13.41], [-1.02, 3.142, -13.342], [-1.915, 7.632, -13.29], [2.402, 6.058, -13.272], [-5.385, 5.042, -13.149], [-3.227, 5.583, -10.868], [-4.92, 2.82, -10.884], [3.224, 5.643, -10.745], [-1.598, 2.826, -10.755], [1.676, 2.828, -10.741], [-1.641, 8.402, -10.734], [-3.27, 3.707, -10.18], [0.008, 5.636, -10.498], [-1.629, 0.961, -10.128], [3.308, 3.784, -10.118], [-6.523, 3.751, -10.106], [0.059, 3.752, -10.104], [-1.641, 6.515, -10.079], [1.608, 6.603, -10.063], [-3.253, 3.742, -8.176], [3.259, 3.749, -8.125], [-1.622, 0.946, -8.122], [-6.478, 3.741, -8.118], [-1.643, 6.548, -8.077], [0.014, 3.732, -8.082], [1.634, 6.576, -8.068], [0.002, 5.618, -7.522], [-1.628, 2.821, -7.537], [-0.007, 0.009, -7.515], [1.64, 2.811, -7.518], [3.246, 5.617, -7.511], [-3.245, 5.592, -7.512], [-4.856, 2.832, -7.502], [-4.856, 2.815, -5.513], [-3.242, 5.604, -5.521], [-1.624, 2.81, -5.536], [-0.001, 5.612, -5.518], [-0.002, 0.006, -5.519], [1.625, 2.807, -5.522], [3.242, 5.611, -5.517], [-6.48, 3.745, -4.914], [3.241, 3.743, -4.914], [-3.235, 3.741, -4.91], [-1.621, 6.548, -4.92], [-1.62, 0.945, -4.917], [-0.001, 3.741, -4.923], [1.619, 6.549, -4.919], [-6.478, 3.74, -2.929], [3.239, 3.74, -2.929], [-3.239, 3.74, -2.929], [-1.619, 6.545, -2.929], [-1.619, 0.935, -2.929], [0.0, 3.74, -2.929], [1.619, 6.545, -2.929], [-4.858, 2.805, -2.296], [-3.239, 5.61, -2.296], [-1.619, 2.805, -2.296], [0.0, 5.61, -2.296], [0.0, 0.0, -2.296], [1.619, 2.805, -2.296], [3.239, 5.61, -2.296], [-4.858, 2.805, -0.316], [-3.239, 5.61, -0.316], [-1.619, 2.805, -0.316], [0.0, 5.61, -0.316], [0.0, 0.0, -0.316], [1.619, 2.805, -0.316], [3.239, 5.61, -0.316], [-6.478, 3.74, 0.316], [3.239, 3.74, 0.316], [-3.239, 3.74, 0.316], [-1.619, 6.545, 0.316], [-1.619, 0.935, 0.316], [0.0, 3.74, 0.316], [1.619, 6.545, 0.316], [-6.478, 3.74, 2.296], [3.239, 3.74, 2.296], [-3.239, 3.74, 2.296], [-1.619, 6.545, 2.296], [-1.619, 0.935, 2.296], [0.0, 3.74, 2.296], [1.619, 6.545, 2.296], [-4.858, 2.805, 2.929], [-3.239, 5.61, 2.929], [-1.619, 2.805, 2.929], [0.0, 5.61, 2.929], [0.0, 0.0, 2.929], [1.619, 2.805, 2.929], [3.239, 5.61, 2.929], [-4.862, 2.802, 4.904], [-3.244, 5.611, 4.894], [-1.618, 2.8, 4.9], [-0.008, 5.605, 4.909], [-0.0, -0.008, 4.897], [1.619, 2.808, 4.906], [3.246, 5.603, 4.898], [-6.485, 3.738, 5.532], [3.244, 3.74, 5.558], [-3.237, 3.745, 5.531], [-1.633, 6.543, 5.552], [-1.615, 0.93, 5.546], [-0.004, 3.734, 5.541], [1.626, 6.536, 5.521], [-3.234, 3.75, 7.49], [1.645, 6.521, 7.485], [-1.653, 6.535, 7.518], [3.249, 3.743, 7.525], [-1.597, 0.926, 7.507], [-6.501, 3.742, 7.499], [-0.01, 3.727, 7.518], [-0.008, 5.624, 8.072], [-4.857, 2.802, 8.065], [1.633, 2.807, 8.123], [-1.648, 2.79, 8.15], [3.272, 5.612, 8.185], [-1.62, 8.391, 8.204], [-3.256, 5.592, 8.246], [0.049, 5.559, 10.034], [-4.948, 2.772, 10.001], [3.312, 5.728, 10.148], [-1.596, 2.82, 10.12], [1.56, 2.836, 10.107], [-1.523, 8.357, 10.174], [-3.327, 5.554, 10.207], [-0.027, 3.756, 10.6], [-6.433, 3.79, 10.686], [1.615, 6.549, 10.623], [-1.474, 0.959, 10.893], [-1.651, 6.441, 10.818], [3.219, 3.848, 10.842], [-3.299, 3.628, 10.854], [-1.37, 5.792, 12.849], [-3.92, 3.095, 12.85], [1.199, 6.373, 12.885], [2.752, 4.19, 12.919], [-0.711, 1.362, 12.938], [-6.162, 4.459, 12.958], [0.183, 3.763, 13.958], [-3.641, 5.372, 14.16], [-2.886, 0.995, 14.249], [-0.87, 7.907, 14.239], [1.041, 6.249, 15.56], [-2.108, 3.434, 15.644], [5.052, 4.8, 15.764], [1.855, 1.963, 15.6], [-3.026, 1.148, 16.974], [-7.031, 2.511, 16.972], [0.323, 3.925, 16.845], [-3.844, 5.243, 16.928], [-0.552, 1.579, 18.334], [-4.614, 2.965, 18.354], [2.678, 4.375, 18.334], [-1.366, 5.762, 18.32], [-2.974, 1.094, 19.687], [-7.037, 2.501, 19.702], [0.246, 3.905, 19.637], [-3.787, 5.32, 19.666], [5.12, 4.842, 21.053], [1.061, 6.242, 21.041], [1.875, 2.038, 21.045], [-2.178, 3.446, 21.039], [-2.988, 1.114, 22.401], [-7.028, 2.506, 22.447], [0.249, 3.913, 22.38], [-3.793, 5.314, 22.397], [-0.544, 1.566, 23.762], [-4.614, 2.97, 23.782], [2.682, 4.378, 23.758], [-1.354, 5.789, 23.778], [-2.987, 1.07, 25.114], [-7.047, 2.526, 25.246], [0.286, 3.903, 25.102], [-3.806, 5.317, 25.12]]}, "structure_relaxed_in_r2scan": {"lattice_angstrom": [[6.478, 5.61, 0.0], [-8.097, 2.805, 0.0], [-0.333, 2.537, 42.556]], "species": ["Sb", "Sb", "Sb", "Sb", "Pd", "Pd", "Pd", "Pd", "Pd", "Pd", "Sb", "Sb", "Sb", "Sb", "Zn", "Zn", "Zn", "Zn", "Zn", "Zn", "O", "Zn", "O", "O", "O", "O", "O", "O", "Zn", "Zn", "Zn", "Zn", "Zn", "Zn", "Zn", "O", "O", "O", "O", "O", "O", "O", "Zn", "Zn", "Zn", "Zn", "Zn", "Zn", "Zn", "O", "O", "O", "O", "O", "O", "O", "Zn", "Zn", "Zn", "Zn", "Zn", "Zn", "Zn", "O", "O", "O", "O", "O", "O", "O", "Zn", "Zn", "Zn", "Zn", "Zn", "Zn", "Zn", "O", "O", "O", "O", "O", "O", "O", "Zn", "Zn", "Zn", "Zn", "Zn", "Zn", "Zn", "O", "O", "O", "O", "O", "O", "O", "Zn", "Zn", "Zn", "Zn", "Zn", "Zn", "Zn", "O", "O", "O", "O", "O", "O", "O", "Zn", "Zn", "Zn", "Zn", "Zn", "Zn", "Zn", "O", "O", "O", "O", "O", "O", "O", "Zn", "Zn", "Zn", "Zn", "Zn", "Zn", "Zn", "O", "O", "O", "O", "O", "O", "O", "Sb", "Sb", "Pd", "Sb", "Sb", "Pd", "Pd", "Pd", "Pd", "Pd", "Sb", "Sb", "Sb", "Sb", "Pd", "Pd", "Pd", "Pd", "Sb", "Sb", "Sb", "Sb", "Pd", "Pd", "Pd", "Pd", "Sb", "Sb", "Sb", "Sb", "Pd", "Pd", "Pd", "Pd", "Sb", "Sb", "Sb", "Sb", "Pd", "Pd", "Pd", "Pd"], "cartesian_positions_angstrom": [[-2.628, 5.059, -16.143], [-5.872, 2.28, -16.1], [-1.786, 0.88, -16.068], [1.418, 3.75, -15.98], [0.59, 1.397, -14.751], [3.818, 4.278, -14.735], [-3.288, 2.603, -14.693], [-0.073, 5.477, -14.432], [-2.746, 5.115, -13.427], [-5.758, 2.439, -13.359], [-1.009, 3.094, -13.399], [-1.91, 7.609, -13.318], [2.364, 5.997, -13.311], [-5.382, 5.037, -13.159], [-3.235, 5.591, -10.866], [-4.914, 2.838, -10.883], [3.221, 5.644, -10.78], [-1.593, 2.822, -10.798], [1.667, 2.839, -10.778], [-1.642, 8.412, -10.772], [-3.257, 3.711, -10.176], [0.009, 5.649, -10.544], [-1.634, 0.961, -10.13], [3.303, 3.789, -10.111], [-6.528, 3.758, -10.106], [0.053, 3.763, -10.114], [-1.645, 6.519, -10.087], [1.61, 6.613, -10.072], [-3.249, 3.743, -8.194], [3.256, 3.753, -8.142], [-1.623, 0.947, -8.149], [-6.481, 3.744, -8.14], [-1.643, 6.55, -8.104], [0.014, 3.736, -8.115], [1.633, 6.579, -8.095], [0.002, 5.62, -7.515], [-1.624, 2.821, -7.528], [-0.01, 0.01, -7.506], [1.635, 2.814, -7.508], [3.244, 5.621, -7.5], [-3.245, 5.594, -7.503], [-4.856, 2.835, -7.494], [-4.856, 2.817, -5.524], [-3.241, 5.605, -5.53], [-1.623, 2.811, -5.546], [-0.001, 5.614, -5.531], [-0.002, 0.007, -5.528], [1.624, 2.809, -5.532], [3.242, 5.614, -5.525], [-6.48, 3.746, -4.904], [3.241, 3.744, -4.904], [-3.234, 3.741, -4.9], [-1.621, 6.548, -4.908], [-1.619, 0.946, -4.906], [-0.001, 3.743, -4.911], [1.618, 6.55, -4.907], [-6.478, 3.74, -2.929], [3.239, 3.74, -2.929], [-3.239, 3.74, -2.929], [-1.619, 6.545, -2.929], [-1.619, 0.935, -2.929], [0.0, 3.74, -2.929], [1.619, 6.545, -2.929], [-4.858, 2.805, -2.296], [-3.239, 5.61, -2.296], [-1.619, 2.805, -2.296], [0.0, 5.61, -2.296], [0.0, 0.0, -2.296], [1.619, 2.805, -2.296], [3.239, 5.61, -2.296], [-4.858, 2.805, -0.316], [-3.239, 5.61, -0.316], [-1.619, 2.805, -0.316], [0.0, 5.61, -0.316], [0.0, 0.0, -0.316], [1.619, 2.805, -0.316], [3.239, 5.61, -0.316], [-6.478, 3.74, 0.316], [3.239, 3.74, 0.316], [-3.239, 3.74, 0.316], [-1.619, 6.545, 0.316], [-1.619, 0.935, 0.316], [0.0, 3.74, 0.316], [1.619, 6.545, 0.316], [-6.478, 3.74, 2.296], [3.239, 3.74, 2.296], [-3.239, 3.74, 2.296], [-1.619, 6.545, 2.296], [-1.619, 0.935, 2.296], [0.0, 3.74, 2.296], [1.619, 6.545, 2.296], [-4.858, 2.805, 2.929], [-3.239, 5.61, 2.929], [-1.619, 2.805, 2.929], [0.0, 5.61, 2.929], [0.0, 0.0, 2.929], [1.619, 2.805, 2.929], [3.239, 5.61, 2.929], [-4.861, 2.804, 4.914], [-3.244, 5.613, 4.899], [-1.616, 2.802, 4.909], [-0.008, 5.605, 4.921], [-0.0, -0.007, 4.904], [1.618, 2.81, 4.917], [3.247, 5.605, 4.905], [-6.486, 3.738, 5.526], [3.246, 3.74, 5.55], [-3.236, 3.748, 5.524], [-1.635, 6.544, 5.548], [-1.614, 0.932, 5.54], [-0.005, 3.735, 5.542], [1.628, 6.536, 5.514], [-3.234, 3.76, 7.496], [1.648, 6.522, 7.494], [-1.658, 6.537, 7.529], [3.254, 3.746, 7.531], [-1.593, 0.93, 7.516], [-6.504, 3.742, 7.507], [-0.012, 3.73, 7.54], [-0.009, 5.63, 8.06], [-4.856, 2.805, 8.045], [1.637, 2.81, 8.108], [-1.653, 2.792, 8.144], [3.276, 5.613, 8.176], [-1.62, 8.392, 8.2], [-3.258, 5.594, 8.258], [0.053, 5.58, 10.034], [-4.939, 2.783, 9.989], [3.323, 5.742, 10.15], [-1.614, 2.829, 10.128], [1.564, 2.833, 10.103], [-1.522, 8.357, 10.186], [-3.327, 5.562, 10.236], [-0.027, 3.762, 10.543], [-6.43, 3.791, 10.667], [1.626, 6.561, 10.605], [-1.466, 0.968, 10.888], [-1.642, 6.439, 10.834], [3.208, 3.868, 10.86], [-3.314, 3.635, 10.873], [-1.376, 5.797, 12.88], [-3.93, 3.089, 12.88], [1.191, 6.37, 12.888], [2.735, 4.182, 12.918], [-0.718, 1.388, 12.947], [-6.15, 4.468, 12.965], [0.183, 3.771, 13.945], [-3.646, 5.392, 14.149], [-2.894, 0.919, 14.212], [-0.83, 7.936, 14.21], [1.041, 6.26, 15.591], [-2.102, 3.425, 15.618], [5.086, 4.805, 15.755], [1.885, 1.983, 15.637], [-3.054, 1.159, 16.959], [-7.037, 2.519, 16.957], [0.324, 3.928, 16.814], [-3.835, 5.234, 16.931], [-0.556, 1.574, 18.346], [-4.616, 2.964, 18.378], [2.673, 4.373, 18.376], [-1.36, 5.743, 18.342], [-2.939, 1.103, 19.687], [-7.007, 2.502, 19.678], [0.268, 3.892, 19.631], [-3.755, 5.315, 19.671], [5.158, 4.838, 21.049], [1.087, 6.251, 21.022], [1.895, 2.045, 21.046], [-2.138, 3.456, 21.02], [-2.992, 1.1, 22.401], [-7.048, 2.507, 22.431], [0.256, 3.941, 22.383], [-3.8, 5.319, 22.4], [-0.574, 1.555, 23.7], [-4.648, 2.956, 23.722], [2.645, 4.36, 23.696], [-1.401, 5.79, 23.724], [-3.013, 1.032, 25.105], [-7.049, 2.495, 25.224], [0.246, 3.869, 25.087], [-3.861, 5.294, 25.116]]}}, {"contact_face": "(10-10)", "contact_strains_percent": [5.1, -0.6], "area_angstrom2": 72.7, "formula": "O72Pd27Sb21Zn72", "electron_barrier_eV": 0.53, "hole_barrier_eV": 1.96, "interface_energy_J_per_m2": 1.15, "rough_electron_barrier_at_the_opposite_face_eV": 0.08, "k_mesh": [6, 2, 1], "largest_force_eV_per_angstrom": 0.078, "relaxation_settled": true, "thickest_mixed_layer_angstrom": 0.0, "contact_atoms": 48, "contact_atoms_over_3.6_angstrom_from_the_semiconductors": 27, "structure_from_the_learned_potential": {"lattice_angstrom": [[4.858, 2.805, 0.0], [-6.478, 11.219, 0.0], [-0.136, 3.579, 36.954]], "species": ["Sb", "Sb", "Sb", "Sb", "Sb", "Sb", "Pd", "Pd", "Pd", "Pd", "Pd", "Pd", "Pd", "Pd", "Zn", "Zn", "Zn", "Zn", "Zn", "Zn", "Zn", "Zn", "O", "O", "O", "O", "O", "O", "O", "O", "Zn", "Zn", "Zn", "Zn", "Zn", "Zn", "Zn", "Zn", "O", "O", "O", "O", "O", "O", "O", "O", "Zn", "Zn", "Zn", "Zn", "Zn", "Zn", "Zn", "Zn", "O", "O", "O", "O", "O", "O", "O", "O", "Zn", "Zn", "Zn", "Zn", "Zn", "Zn", "Zn", "Zn", "O", "O", "O", "O", "O", "O", "O", "O", "Zn", "Zn", "Zn", "Zn", "Zn", "Zn", "Zn", "Zn", "O", "O", "O", "O", "O", "O", "O", "O", "Zn", "Zn", "Zn", "Zn", "Zn", "Zn", "Zn", "Zn", "O", "O", "O", "O", "O", "O", "O", "O", "Zn", "Zn", "Zn", "Zn", "Zn", "Zn", "Zn", "Zn", "O", "O", "O", "O", "O", "O", "O", "O", "Zn", "Zn", "Zn", "Zn", "Zn", "Zn", "Zn", "Zn", "O", "O", "O", "O", "O", "O", "O", "O", "Zn", "Zn", "Zn", "Zn", "Zn", "Zn", "Zn", "Zn", "O", "O", "O", "O", "O", "O", "O", "O", "Pd", "Sb", "Sb", "Sb", "Pd", "Pd", "Pd", "Pd", "Pd", "Pd", "Sb", "Sb", "Sb", "Sb", "Sb", "Sb", "Pd", "Pd", "Pd", "Pd", "Pd", "Pd", "Sb", "Sb", "Sb", "Sb", "Sb", "Sb", "Pd", "Pd", "Pd", "Pd", "Pd", "Pd"], "cartesian_positions_angstrom": [[-1.617, 2.87, -15.112], [-5.944, 10.254, -15.202], [-3.865, 6.656, -15.201], [-2.431, 9.875, -13.956], [-0.385, 6.283, -13.626], [1.937, 2.229, -13.629], [-2.774, 4.821, -13.461], [-0.472, 0.913, -13.444], [1.945, 4.908, -12.892], [-2.24, 12.233, -12.904], [-4.636, 10.687, -12.878], [-0.382, 3.605, -12.863], [-2.767, 7.542, -12.887], [-0.278, 8.935, -12.877], [-3.222, 5.626, -10.917], [-4.831, 8.443, -10.968], [4.864, 2.83, -10.913], [3.218, 5.607, -10.719], [-3.247, 11.251, -10.67], [0.045, 5.568, -10.734], [-1.607, 8.412, -10.656], [1.595, 2.879, -10.707], [-1.575, 12.165, -10.141], [1.605, 6.589, -10.111], [-1.59, 6.51, -10.136], [0.024, 9.4, -10.135], [-3.249, 9.359, -10.126], [-4.886, 12.212, -10.131], [-0.029, 3.736, -10.018], [3.258, 3.725, -10.104], [1.614, 6.567, -8.12], [-1.598, 12.164, -8.148], [-1.621, 6.538, -8.136], [0.015, 9.373, -8.142], [-3.25, 9.352, -8.126], [3.25, 3.735, -8.113], [-4.87, 12.164, -8.131], [-0.009, 3.743, -8.031], [1.626, 2.806, -7.5], [-1.612, 8.423, -7.549], [-3.233, 11.234, -7.546], [-0.0, 5.628, -7.5], [0.002, 11.228, -7.509], [-3.239, 5.628, -7.512], [-1.611, 14.023, -7.511], [3.218, 5.606, -7.5], [-0.0, 11.223, -5.521], [-3.236, 11.222, -5.547], [1.617, 8.425, -5.524], [-1.619, 8.421, -5.549], [3.231, 5.609, -5.512], [-0.003, 5.622, -5.512], [0.004, -0.003, -5.523], [1.625, 2.802, -5.512], [-1.622, 12.154, -4.913], [1.625, 0.932, -4.913], [-0.005, 9.353, -4.914], [-3.236, 9.356, -4.921], [1.619, 6.555, -4.909], [-1.623, 6.558, -4.914], [3.244, 3.74, -4.909], [0.0, 3.744, -4.916], [-1.619, 12.154, -2.929], [1.619, 0.935, -2.929], [0.0, 9.35, -2.929], [-3.239, 9.35, -2.929], [1.619, 6.545, -2.929], [-1.619, 6.545, -2.929], [3.239, 3.74, -2.929], [0.0, 3.74, -2.929], [0.0, 11.219, -2.296], [-3.239, 11.219, -2.296], [1.619, 8.415, -2.296], [-1.619, 8.415, -2.296], [3.239, 5.61, -2.296], [0.0, 5.61, -2.296], [0.0, 0.0, -2.296], [1.619, 2.805, -2.296], [0.0, 11.219, -0.316], [-3.239, 11.219, -0.316], [1.619, 8.415, -0.316], [-1.619, 8.415, -0.316], [3.239, 5.61, -0.316], [0.0, 5.61, -0.316], [0.0, 0.0, -0.316], [1.619, 2.805, -0.316], [-1.619, 12.154, 0.316], [1.619, 0.935, 0.316], [0.0, 9.35, 0.316], [-3.239, 9.35, 0.316], [1.619, 6.545, 0.316], [-1.619, 6.545, 0.316], [3.239, 3.74, 0.316], [0.0, 3.74, 0.316], [-1.619, 12.154, 2.296], [1.619, 0.935, 2.296], [0.0, 9.35, 2.296], [-3.239, 9.35, 2.296], [1.619, 6.545, 2.296], [-1.619, 6.545, 2.296], [3.239, 3.74, 2.296], [0.0, 3.74, 2.296], [0.0, 11.219, 2.929], [-3.239, 11.219, 2.929], [1.619, 8.415, 2.929], [-1.619, 8.415, 2.929], [3.239, 5.61, 2.929], [0.0, 5.61, 2.929], [0.0, 0.0, 2.929], [1.619, 2.805, 2.929], [-0.018, 11.252, 4.898], [-3.244, 11.231, 4.922], [1.62, 8.411, 4.906], [-1.647, 8.426, 4.893], [3.261, 5.571, 4.898], [-0.001, 5.574, 4.893], [-0.003, -0.006, 4.92], [1.629, 2.789, 4.922], [-1.63, 12.161, 5.595], [1.607, 0.924, 5.584], [-0.014, 9.371, 5.458], [-3.258, 9.362, 5.552], [1.633, 6.517, 5.459], [-1.603, 6.551, 5.471], [3.241, 3.722, 5.595], [0.003, 3.712, 5.552], [1.647, 6.479, 7.409], [-1.639, 12.148, 7.588], [-0.036, 9.395, 7.41], [-1.539, 6.584, 7.438], [3.23, 3.714, 7.588], [-3.269, 9.36, 7.536], [0.0, 3.696, 7.535], [-4.887, 12.13, 7.574], [-3.228, 5.608, 7.831], [-1.61, 8.444, 8.07], [0.036, 5.592, 8.067], [-4.869, 8.389, 8.209], [1.613, 2.78, 8.2], [-3.257, 11.216, 8.2], [3.216, 5.602, 8.207], [4.834, 2.784, 8.292], [-3.182, 5.63, 9.715], [0.035, 5.543, 10.063], [-4.726, 8.299, 10.192], [-1.65, 8.466, 10.066], [1.507, 2.724, 10.199], [-3.356, 11.149, 10.199], [-1.642, 2.958, 10.191], [-6.446, 11.225, 10.282], [-1.618, 6.538, 10.348], [0.109, 9.146, 10.733], [-0.006, 3.765, 10.729], [-3.212, 9.319, 10.731], [-4.861, 12.144, 10.847], [1.508, 6.722, 10.727], [-1.58, 12.037, 10.844], [3.167, 3.815, 10.844], [-1.673, 6.494, 12.482], [0.738, 7.892, 12.422], [-1.499, 11.646, 12.879], [2.872, 4.082, 12.879], [-4.061, 7.631, 13.86], [-3.799, 12.756, 13.782], [-1.648, 9.072, 13.811], [0.569, 5.232, 13.813], [-6.23, 11.349, 13.877], [-1.889, 3.87, 13.864], [-3.923, 10.198, 14.807], [0.404, 2.703, 14.81], [-1.783, 6.442, 15.017], [-2.615, 13.432, 16.173], [1.704, 5.987, 16.138], [-0.424, 9.678, 16.137], [-0.853, 2.013, 17.2], [-3.007, 5.725, 17.36], [-5.144, 9.445, 17.199], [1.57, 3.417, 17.219], [-0.56, 7.141, 17.341], [-2.722, 10.852, 17.218], [-5.024, 12.042, 18.26], [-0.708, 4.548, 18.415], [-2.875, 8.31, 18.414], [2.789, 4.124, 19.584], [0.64, 7.83, 19.713], [-1.498, 11.542, 19.583], [-1.927, 3.833, 20.808], [-4.105, 7.607, 20.798], [-6.26, 11.321, 20.588], [0.541, 5.232, 20.775], [-1.66, 9.046, 20.782], [-3.804, 12.751, 20.633]]}, "structure_relaxed_in_r2scan": {"lattice_angstrom": [[4.858, 2.805, 0.0], [-6.478, 11.219, 0.0], [-0.123, 3.593, 36.864]], "species": ["Sb", "Sb", "Sb", "Sb", "Sb", "Sb", "Pd", "Pd", "Pd", "Pd", "Pd", "Pd", "Pd", "Pd", "Zn", "Zn", "Zn", "Zn", "Zn", "Zn", "Zn", "Zn", "O", "O", "O", "O", "O", "O", "O", "O", "Zn", "Zn", "Zn", "Zn", "Zn", "Zn", "Zn", "Zn", "O", "O", "O", "O", "O", "O", "O", "O", "Zn", "Zn", "Zn", "Zn", "Zn", "Zn", "Zn", "Zn", "O", "O", "O", "O", "O", "O", "O", "O", "Zn", "Zn", "Zn", "Zn", "Zn", "Zn", "Zn", "Zn", "O", "O", "O", "O", "O", "O", "O", "O", "Zn", "Zn", "Zn", "Zn", "Zn", "Zn", "Zn", "Zn", "O", "O", "O", "O", "O", "O", "O", "O", "Zn", "Zn", "Zn", "Zn", "Zn", "Zn", "Zn", "Zn", "O", "O", "O", "O", "O", "O", "O", "O", "Zn", "Zn", "Zn", "Zn", "Zn", "Zn", "Zn", "Zn", "O", "O", "O", "O", "O", "O", "O", "O", "Zn", "Zn", "Zn", "Zn", "Zn", "Zn", "Zn", "Zn", "O", "O", "O", "O", "O", "O", "O", "O", "Zn", "Zn", "Zn", "Zn", "Zn", "Zn", "Zn", "Zn", "O", "O", "O", "O", "O", "O", "O", "O", "Pd", "Sb", "Sb", "Sb", "Pd", "Pd", "Pd", "Pd", "Pd", "Pd", "Sb", "Sb", "Sb", "Sb", "Sb", "Sb", "Pd", "Pd", "Pd", "Pd", "Pd", "Pd", "Sb", "Sb", "Sb", "Sb", "Sb", "Sb", "Pd", "Pd", "Pd", "Pd", "Pd", "Pd"], "cartesian_positions_angstrom": [[-1.626, 2.858, -15.131], [-5.946, 10.258, -15.24], [-3.859, 6.638, -15.239], [-2.456, 9.852, -13.879], [-0.37, 6.246, -13.579], [1.933, 2.252, -13.578], [-2.771, 4.796, -13.447], [-0.495, 0.909, -13.43], [1.941, 4.904, -12.887], [-2.21, 12.235, -12.939], [-4.652, 10.753, -12.909], [-0.39, 3.585, -12.885], [-2.758, 7.494, -12.907], [-0.268, 8.906, -12.924], [-3.23, 5.631, -10.909], [-4.829, 8.437, -11.015], [4.871, 2.815, -10.905], [3.226, 5.609, -10.724], [-3.243, 11.238, -10.709], [0.046, 5.57, -10.733], [-1.614, 8.414, -10.698], [1.604, 2.875, -10.716], [-1.576, 12.15, -10.153], [1.612, 6.59, -10.109], [-1.59, 6.51, -10.135], [0.014, 9.396, -10.147], [-3.253, 9.353, -10.135], [-4.88, 12.207, -10.131], [-0.02, 3.736, -10.024], [3.268, 3.724, -10.104], [1.613, 6.569, -8.126], [-1.598, 12.156, -8.17], [-1.623, 6.54, -8.147], [0.009, 9.374, -8.164], [-3.254, 9.347, -8.148], [3.253, 3.731, -8.121], [-4.867, 12.159, -8.144], [-0.008, 3.742, -8.043], [1.627, 2.802, -7.499], [-1.615, 8.422, -7.546], [-3.232, 11.228, -7.545], [-0.002, 5.627, -7.499], [0.0, 11.225, -7.505], [-3.244, 5.63, -7.51], [-1.609, 14.015, -7.51], [3.218, 5.604, -7.499], [0.001, 11.223, -5.527], [-3.233, 11.22, -5.554], [1.617, 8.428, -5.529], [-1.618, 8.423, -5.555], [3.233, 5.61, -5.515], [-0.002, 5.624, -5.516], [0.008, -0.005, -5.53], [1.628, 2.8, -5.516], [-1.621, 12.153, -4.91], [1.627, 0.93, -4.911], [-0.005, 9.352, -4.91], [-3.234, 9.355, -4.917], [1.62, 6.556, -4.907], [-1.622, 6.558, -4.911], [3.247, 3.739, -4.907], [0.003, 3.744, -4.914], [-1.619, 12.154, -2.929], [1.619, 0.935, -2.929], [0.0, 9.35, -2.929], [-3.239, 9.35, -2.929], [1.619, 6.545, -2.929], [-1.619, 6.545, -2.929], [3.239, 3.74, -2.929], [0.0, 3.74, -2.929], [0.0, 11.219, -2.296], [-3.239, 11.219, -2.296], [1.619, 8.415, -2.296], [-1.619, 8.415, -2.296], [3.239, 5.61, -2.296], [0.0, 5.61, -2.296], [0.0, 0.0, -2.296], [1.619, 2.805, -2.296], [0.0, 11.219, -0.316], [-3.239, 11.219, -0.316], [1.619, 8.415, -0.316], [-1.619, 8.415, -0.316], [3.239, 5.61, -0.316], [0.0, 5.61, -0.316], [0.0, 0.0, -0.316], [1.619, 2.805, -0.316], [-1.619, 12.154, 0.316], [1.619, 0.935, 0.316], [0.0, 9.35, 0.316], [-3.239, 9.35, 0.316], [1.619, 6.545, 0.316], [-1.619, 6.545, 0.316], [3.239, 3.74, 0.316], [0.0, 3.74, 0.316], [-1.619, 12.154, 2.296], [1.619, 0.935, 2.296], [0.0, 9.35, 2.296], [-3.239, 9.35, 2.296], [1.619, 6.545, 2.296], [-1.619, 6.545, 2.296], [3.239, 3.74, 2.296], [0.0, 3.74, 2.296], [0.0, 11.219, 2.929], [-3.239, 11.219, 2.929], [1.619, 8.415, 2.929], [-1.619, 8.415, 2.929], [3.239, 5.61, 2.929], [0.0, 5.61, 2.929], [0.0, 0.0, 2.929], [1.619, 2.805, 2.929], [-0.017, 11.254, 4.897], [-3.246, 11.232, 4.925], [1.619, 8.411, 4.904], [-1.648, 8.43, 4.892], [3.263, 5.573, 4.897], [0.002, 5.573, 4.892], [-0.001, -0.004, 4.92], [1.63, 2.788, 4.925], [-1.63, 12.162, 5.592], [1.606, 0.924, 5.59], [-0.014, 9.372, 5.456], [-3.258, 9.362, 5.555], [1.634, 6.517, 5.456], [-1.602, 6.552, 5.464], [3.243, 3.723, 5.592], [0.004, 3.712, 5.555], [1.644, 6.478, 7.405], [-1.641, 12.15, 7.585], [-0.041, 9.395, 7.406], [-1.546, 6.582, 7.426], [3.23, 3.714, 7.585], [-3.274, 9.359, 7.542], [-0.005, 3.696, 7.542], [-4.891, 12.13, 7.588], [-3.233, 5.607, 7.832], [-1.612, 8.436, 8.064], [0.027, 5.597, 8.064], [-4.875, 8.383, 8.212], [1.613, 2.785, 8.195], [-3.254, 11.215, 8.195], [3.208, 5.602, 8.212], [4.825, 2.78, 8.3], [-3.174, 5.639, 9.712], [0.042, 5.553, 10.054], [-4.731, 8.3, 10.196], [-1.642, 8.467, 10.055], [1.508, 2.731, 10.198], [-3.352, 11.149, 10.197], [-1.648, 2.961, 10.197], [-6.459, 11.222, 10.297], [-1.619, 6.537, 10.396], [0.116, 9.137, 10.736], [-0.009, 3.773, 10.708], [-3.208, 9.314, 10.708], [-4.864, 12.143, 10.804], [1.501, 6.74, 10.736], [-1.574, 12.031, 10.89], [3.163, 3.829, 10.891], [-1.678, 6.499, 12.501], [0.732, 7.894, 12.433], [-1.484, 11.642, 12.916], [2.876, 4.098, 12.917], [-4.053, 7.597, 13.894], [-3.788, 12.762, 13.82], [-1.626, 9.059, 13.886], [0.564, 5.259, 13.882], [-6.241, 11.342, 13.903], [-1.917, 3.893, 13.895], [-3.932, 10.2, 14.776], [0.4, 2.696, 14.777], [-1.756, 6.453, 15.015], [-2.62, 13.431, 16.22], [1.712, 6.002, 16.199], [-0.404, 9.681, 16.2], [-0.834, 2.012, 17.193], [-2.996, 5.732, 17.327], [-5.138, 9.47, 17.196], [1.566, 3.414, 17.216], [-0.555, 7.142, 17.334], [-2.723, 10.846, 17.214], [-5.023, 12.044, 18.224], [-0.702, 4.549, 18.366], [-2.87, 8.316, 18.364], [2.804, 4.133, 19.567], [0.643, 7.833, 19.709], [-1.486, 11.553, 19.566], [-1.922, 3.848, 20.753], [-4.092, 7.609, 20.74], [-6.25, 11.333, 20.576], [0.555, 5.231, 20.722], [-1.653, 9.058, 20.727], [-3.79, 12.754, 20.584]]}}], "notes_on_the_results": {"notes": ["at electron barriers under 0.37 eV the Fermi level is inside r²SCAN's own conduction band, whose electrons may hold the barrier up", "the search could add or remove atoms at the chemical potentials given, as if from a reservoir, and the interface energy includes what that gained; had the two crystals been their only source, with pure elements left over, the same cells would give 1.29 J/m², or less if those elements reacted in turn"]}, "run_times": ["structure search with the learned potential PET-MAD, 2 runs (182 to 192 atoms): 523 to 725 s each on 16 vCPUs (AMD EPYC).", "r²SCAN relaxation in our DFT code, 2 runs (182 to 192 atoms): 244 to 353 s each on 16 vCPUs (Intel Xeon).", "r²SCAN single point in our DFT code (182 atoms): 480 s on 60 vCPUs (Intel Xeon).", "r²SCAN single point in our DFT code (192 atoms): 264 s on 16 vCPUs (Intel Xeon)."]}